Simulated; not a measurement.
{"formula": "Cs2SnSb2S6", "space_group": "P-3", "property": "spin–orbit splittings at the band edges", "method": {"name": "r²SCAN with spin–orbit coupling", "program": "dft", "known_error": "In our tests on 11 semiconductors with no atom heavier than tellurium, r²SCAN's split-off energies were typically 5% under the measured ones (in Carrier and Wei, arXiv:cond-mat/0403409), while its gaps are usually too narrow, and its spin splittings have had only one test against measurement (Sakano et al., arXiv:1205.3005)."}, "notes": ["The bands, and so the gap, were made self-consistent with spin–orbit coupling, with no atom moved.", "The crystal has an inversion, which with time reversal keeps every level twofold, so no band's spins are split.", "Coordinates of k are in the reciprocal axes of the conventional cell.", "The remaining notes are on the crystal's structure and ground state.", "The gap in r²SCAN+rVV10 is typically 20 to 30% too narrow, by our tests."], "structure": {"cell": {"a": 6.945, "c": 7.915}, "sites": [["Cs", "2d", "1/3", "2/3", 0.4212], ["Sn", "1a", 0, 0, 0], ["Sb", "2d", "1/3", "2/3", 0.9563], ["S", "6g", 0.116, 0.3271, 0.7937]], "relaxed_in": "r²SCAN+rVV10", "starting_structure": "a calculated one, made by putting other elements into a structure from the Materials Project or the Crystallography Open Database and relaxing it with the learned potential PET-OMat"}, "values": {"r²SCAN_gap_without_the_coupling_eV": 1.5, "r²SCAN_gap_with_the_coupling_eV": 1.5, "valence_top_at": "near k = (0.03, 0.15, 0.5)", "conduction_bottom_at": "Γ", "valence_spin_splitting_meV": 0, "valence_spin_splitting_coefficient_α_eV_Å": 0, "conduction_spin_splitting_meV": 0, "conduction_spin_splitting_coefficient_α_eV_Å": 0}, "ground_state": {"method": "r²SCAN+rVV10", "program": "dft", "energy_above_hull_meV_per_atom": 0, "magnetic_order": "none"}, "notes_on_the_results": {"notes": ["Without the coupling, neither edge is a threefold level that lies clear of the other bands, so no split-off energy is given."]}, "run_times": {"this_property": ["r²SCAN single point, 2 runs (11 atoms): 11 s (36 k-points) and 25 s (135 k-points) on 4 vCPUs (Intel Xeon).", "r²SCAN single point with band energies, 2 runs (11 atoms, 36 k-points): 17 s (bands at 18 k-points) and 28 s (bands at 49 k-points) on 4 vCPUs (Intel Xeon).", "r²SCAN+SOC single point with band energies (11 atoms, 36 k-points, with a search for the band edges over many further k-points): 22 s on 16 vCPUs (Intel Xeon).", "Together these used 11 vCPU-minutes."]}}